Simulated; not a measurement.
{"series": "Core levels after adsorption of N2H4 on hydroxylated crystalline oxides", "what_changes": "the oxide", "about": "These values are gathered from the members' own records, and the series may have further members that aren't given here. A pair of members is compared in the methods that have both. The methods disagree on it if two put it in opposite orders, each by more than any stated margin, and it's otherwise too close to tell if one is within that margin. Signs are counted likewise. A percentage is null where the mean size is within the margin. Agreement between methods doesn't show that they're right.", "quantities": [{"quantity": "N 1s binding energy from the clean face's vacuum level, in eV", "methods_and_checks": ["Plane-wave PAW DFT in VASP 6.6.1, as the difference of total energies with and without a core hole, corrected on a surface for the hole's periodic images. Each functional takes the same structure, which r²SCAN+rVV10 in our DFT code relaxed, mostly from a learned potential's proposal. Each element's binding energies are tied to one measured line, so the functionals' agreement on their size shows little, and it's their changes between members that test them. The runs have a frozen core, and on our test molecules r²SCAN's 2p shifts of Al, Si, P and S were on average 6 to 7% larger than all-electron PySCF's, by up to 0.6 eV, and some metals' were off by as large a share or more. A small shift whose initial- and final-state parts nearly cancel can be off by a larger one. A member with unlike atoms of an element gives the sort that its note names. Unless the quantity names an element, that atom can be of another element from one member to the next, as the one that binds comes first. Outside metals each face has its own zero, its vacuum level, so a change of binding energy between faces includes that of their potentials, and spectra wouldn't show it as it stands. Members can differ in their site and coverage, and their own records have the known errors."], "members": [{"member": "α-cristobalite SiO₂(101) with 4.9 single silanols per nm²", "note": "1s of N in N2H4 (which has no bond to the surface), bonded to 2 H and N; its sort is unchecked against measurements", "r²SCAN": 406.74, "HSE06": 406.77, "PBEsol": 406.75}, {"member": "hydroxylated anatase TiO₂(001), with 4.7 terminal OH per nm²", "note": "1s of N in N2H4, bonded to 2 H and N, and to Ti of the surface", "r²SCAN": 406.62, "HSE06": 406.72, "PBEsol": 406.57}, {"member": "hydroxylated wurtzite ZnO(0001), with 5.6 bridging OH per nm²", "note": "1s of N in N2H4, bonded to 2 H and N, and to Zn of the surface; its own record has a doubt", "r²SCAN": 404.19, "HSE06": 404.27, "PBEsol": 404.19}, {"member": "hydroxylated monoclinic ZrO₂(-111), with 4.5 bridging OH per nm²", "note": "1s of N in N2H4, bonded to 2 H and N, and to Zr of the surface; its sort is unchecked against measurements", "r²SCAN": 405.5, "HSE06": 405.56, "PBEsol": 405.48}, {"member": "hydroxylated monoclinic HfO₂(-111), with 2.3 terminal OH and 2.3 bridging OH per nm²", "note": "1s of N in N2H4, bonded to 2 H and N, and to Hf of the surface; its sort is unchecked against measurements", "r²SCAN": 405.63, "HSE06": 405.7, "PBEsol": 405.6}], "agreement": {"margin": 0.1, "all methods": {"on_each_member's_sign": {"agree": 5, "disagree": 0}, "on_each_pair's_order": {"agree": 9, "disagree": 0, "too_close_to_tell": 1}}, "HSE06 against r²SCAN": {"on_each_member's_sign": {"agree": 5, "disagree": 0}, "on_each_pair's_order": {"agree": 9, "disagree": 0, "too_close_to_tell": 1}, "mean_difference": 0.068, "mean_absolute_difference_as_percent_of_the_mean_size": 0.0, "mean_absolute_difference_in_changes_between_members_as_percent_of_their_mean_size": 2.6}, "PBEsol against r²SCAN": {"on_each_member's_sign": {"agree": 5, "disagree": 0}, "on_each_pair's_order": {"agree": 10, "disagree": 0}, "mean_difference": -0.018, "mean_absolute_difference_as_percent_of_the_mean_size": 0.0, "mean_absolute_difference_in_changes_between_members_as_percent_of_their_mean_size": 2.4}}}, {"quantity": "shift from free N2H4's N bonded to 2 H and N, in eV", "methods_and_checks": ["Plane-wave PAW DFT in VASP 6.6.1, as the difference of total energies with and without a core hole, corrected on a surface for the hole's periodic images. Each functional takes the same structure, which r²SCAN+rVV10 in our DFT code relaxed, mostly from a learned potential's proposal. Each element's binding energies are tied to one measured line, so the functionals' agreement on their size shows little, and it's their changes between members that test them. The runs have a frozen core, and on our test molecules r²SCAN's 2p shifts of Al, Si, P and S were on average 6 to 7% larger than all-electron PySCF's, by up to 0.6 eV, and some metals' were off by as large a share or more. A small shift whose initial- and final-state parts nearly cancel can be off by a larger one. A member with unlike atoms of an element gives the sort that its note names. Unless the quantity names an element, that atom can be of another element from one member to the next, as the one that binds comes first. Outside metals each face has its own zero, its vacuum level, so a change of binding energy between faces includes that of their potentials, and spectra wouldn't show it as it stands. Members can differ in their site and coverage, and their own records have the known errors."], "members": [{"member": "α-cristobalite SiO₂(101) with 4.9 single silanols per nm²", "note": "1s of N in N2H4 (which has no bond to the surface), bonded to 2 H and N; counted from free N2H4's N bonded to 2 H and N; its sort is unchecked against measurements", "r²SCAN": 0.78, "HSE06": 0.77, "PBEsol": 0.75}, {"member": "hydroxylated anatase TiO₂(001), with 4.7 terminal OH per nm²", "note": "1s of N in N2H4, bonded to 2 H and N, and to Ti of the surface; counted from free N2H4's N bonded to 2 H and N", "r²SCAN": 0.66, "HSE06": 0.73, "PBEsol": 0.57}, {"member": "hydroxylated wurtzite ZnO(0001), with 5.6 bridging OH per nm²", "note": "1s of N in N2H4, bonded to 2 H and N, and to Zn of the surface; counted from free N2H4's N bonded to 2 H and N; its own record has a doubt", "r²SCAN": -1.77, "HSE06": -1.73, "PBEsol": -1.82}, {"member": "hydroxylated monoclinic ZrO₂(-111), with 4.5 bridging OH per nm²", "note": "1s of N in N2H4, bonded to 2 H and N, and to Zr of the surface; counted from free N2H4's N bonded to 2 H and N; its sort is unchecked against measurements", "r²SCAN": -0.46, "HSE06": -0.43, "PBEsol": -0.52}, {"member": "hydroxylated monoclinic HfO₂(-111), with 2.3 terminal OH and 2.3 bridging OH per nm²", "note": "1s of N in N2H4, bonded to 2 H and N, and to Hf of the surface; counted from free N2H4's N bonded to 2 H and N; its sort is unchecked against measurements", "r²SCAN": -0.33, "HSE06": -0.3, "PBEsol": -0.4}], "agreement": {"margin": 0.1, "all methods": {"on_each_member's_sign": {"agree": 5, "disagree": 0}, "on_each_pair's_order": {"agree": 9, "disagree": 0, "too_close_to_tell": 1}}, "HSE06 against r²SCAN": {"on_each_member's_sign": {"agree": 5, "disagree": 0}, "on_each_pair's_order": {"agree": 9, "disagree": 0, "too_close_to_tell": 1}, "mean_difference": 0.032, "mean_absolute_difference_as_percent_of_the_mean_size": 4.5, "mean_absolute_difference_in_changes_between_members_as_percent_of_their_mean_size": 2.7}, "PBEsol against r²SCAN": {"on_each_member's_sign": {"agree": 5, "disagree": 0}, "on_each_pair's_order": {"agree": 10, "disagree": 0}, "mean_difference": -0.06, "mean_absolute_difference_as_percent_of_the_mean_size": 7.5, "mean_absolute_difference_in_changes_between_members_as_percent_of_their_mean_size": 2.3}}}, {"quantity": "shift from the substrate's own line, of a surface atom that the species has changed, in eV", "methods_and_checks": ["Plane-wave PAW DFT in VASP 6.6.1, as the difference of total energies with and without a core hole, corrected on a surface for the hole's periodic images. Each functional takes the same structure, which r²SCAN+rVV10 in our DFT code relaxed, mostly from a learned potential's proposal. Each element's binding energies are tied to one measured line, so the functionals' agreement on their size shows little, and it's their changes between members that test them. The runs have a frozen core, and on our test molecules r²SCAN's 2p shifts of Al, Si, P and S were on average 6 to 7% larger than all-electron PySCF's, by up to 0.6 eV, and some metals' were off by as large a share or more. A small shift whose initial- and final-state parts nearly cancel can be off by a larger one. A member with unlike atoms of an element gives the sort that its note names. Unless the quantity names an element, that atom can be of another element from one member to the next, as the one that binds comes first. Outside metals each face has its own zero, its vacuum level, so a change of binding energy between faces includes that of their potentials, and spectra wouldn't show it as it stands. Members can differ in their site and coverage, and their own records have the known errors."], "members": [{"member": "hydroxylated anatase TiO₂(001), with 4.7 terminal OH per nm²", "note": "2p3/2 of surface Ti bonded to 5 O, and to N of the species", "r²SCAN": -0.1, "HSE06": -0.17, "PBEsol": -0.07}, {"member": "hydroxylated wurtzite ZnO(0001), with 5.6 bridging OH per nm²", "note": "2p3/2 of surface Zn bonded to 3 O, and to N of the species; its own record has a doubt. Its polar slab has a field that, by a PBEsol test of one ending, lowers the top's lines against the substrate's own by roughly 0.2 eV, which can be most of a shift.", "r²SCAN": 0.4, "HSE06": 0.46, "PBEsol": 0.37}, {"member": "hydroxylated monoclinic ZrO₂(-111), with 4.5 bridging OH per nm²", "note": "3d5/2 of surface Zr bonded to 6 O, and to N of the species; its sort is unchecked against measurements", "r²SCAN": -0.27, "HSE06": -0.28, "PBEsol": -0.25}, {"member": "hydroxylated monoclinic HfO₂(-111), with 2.3 terminal OH and 2.3 bridging OH per nm²", "note": "4f7/2 of surface Hf bonded to 6 O, and to N of the species; its sort is unchecked against measurements", "r²SCAN": 0.06, "HSE06": 0.07, "PBEsol": 0.06}], "agreement": {"margin": 0.1, "all methods": {"on_each_member's_sign": {"agree": 2, "disagree": 0, "too_close_to_tell": 2}, "on_each_pair's_order": {"agree": 6, "disagree": 0}}, "HSE06 against r²SCAN": {"on_each_member's_sign": {"agree": 2, "disagree": 0, "too_close_to_tell": 2}, "on_each_pair's_order": {"agree": 6, "disagree": 0}, "mean_difference": -0.0025, "mean_absolute_difference_as_percent_of_the_mean_size": 18.1, "mean_absolute_difference_in_changes_between_members_as_percent_of_their_mean_size": 18.9}, "PBEsol against r²SCAN": {"on_each_member's_sign": {"agree": 2, "disagree": 0, "too_close_to_tell": 2}, "on_each_pair's_order": {"agree": 6, "disagree": 0}, "mean_difference": 0.005, "mean_absolute_difference_as_percent_of_the_mean_size": 9.6, "mean_absolute_difference_in_changes_between_members_as_percent_of_their_mean_size": 9.2}}}]}